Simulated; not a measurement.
{"formula": "CaMg2", "space_group": "P6_3/mmc", "property": "relaxed structure and ground state", "method": {"name": "PBEsol", "program": "dft", "in_general": "The crystal is relaxed with density functional theory in a plane-wave PAW code, using PBEsol, a GGA functional, with spin. DFT starts from a learned potential's guess (PET-MAD or PET-OMat) where that lies near the starting structure, and from the starting structure too where the guess goes far. A few collinear magnetic orders are tried wherever a moment survives, and the relaxation keeps the starting symmetry unless such an order lowers it. All this is at 0 K, for perfectly ordered crystals, without zero-point energy, spin–orbit coupling, a Hubbard U or long-range dispersion forces."}, "values": {"volume_Å3_per_atom": 27.61, "density_g_per_cm3": 1.78, "formation_energy_eV_per_atom": -0.125, "band_gap_eV": 0.0, "magnetic_order": "none"}, "structure": {"cell": {"a": 6.185, "c": 10}, "sites": [["Ca", "4f", "1/3", "2/3", 0.0618], ["Mg", "2a", 0, 0, 0], ["Mg", "6h", 0.8311, 0.6622, 0.25]], "relaxed_in": "PBEsol", "starting_structure": "a measured one from the Crystallography Open Database", "before_relaxation": {"space_group": "P6_3/mmc", "cell": {"a": 6.261, "c": 10.157}, "sites": [["Ca", "4f", "1/3", "2/3", 0.0619], ["Mg", "2a", 0, 0, 0], ["Mg", "6h", 0.8313, 0.6626, 0.25]]}}, "measured": ["Measured at an unlisted temperature: a = 6.261 Å and c = 10.157 Å (Amerioun et al., Inorganic Chemistry, 2003; COD 4313238). The relaxed volume is 3.9% smaller. In the measured cell, the relaxed fractional coordinates put every atom within 0.01 Å of its measured place."], "notes_on_the_results": {"notes": ["Relaxed CaMg₂: space group P6_3/mmc, 12 atoms in the primitive cell, 27.61 Å³ per atom, 1.78 g/cm³", "Neighbours: Ca has 12 Mg (3 at 3.58 and 9 at 3.62 Å) and 4 Ca (1 at 3.76 and 3 at 3.78 Å). Mg1 has 6 Mg at 3.09 Å and 6 Ca at 3.62 Å [icosahedron]. Mg2 has 6 Mg (2 at 3.05, 2 at 3.09 and 2 at 3.13 Å) and 6 Ca (2 at 3.58 and 4 at 3.62 Å) [icosahedron].", "Formation energy: −0.125 eV per atom, from fcc Ca (space group Fm-3m) and hcp Mg (space group P6_3/mmc).", "Magnetism: no moments. No lower state came from starting with parallel or opposed spins.", "Band gap (PBEsol): none, so it is a metal. The density of states at the Fermi level, averaged over about 0.1 eV, is 0.63 per eV per atom."]}, "run_times": {"this_calculation": ["PBEsol single point, 8 runs (12 atoms): from 6 s (48 k-points, spin-polarised) to 11 s (144 k-points, spin-polarised, light settings) on 4 vCPUs (AMD EPYC), summing to 67 s.", "PBEsol single point, 2 runs (24 atoms, 72 k-points, spin-polarised, light settings): 9 to 29 s each on 16 vCPUs.", "PBEsol relaxation (12 atoms, 144 k-points, 5 steps): 12 s on 4 vCPUs (AMD EPYC).", "PBEsol relaxation (12 atoms, 320 k-points, 4 steps): 5 s on 16 vCPUs (AMD EPYC).", "PBEsol single point with band energies (12 atoms, 196 k-points, bands at 88 k-points): 11 s on 16 vCPUs (AMD EPYC).", "Together these used 20 vCPU-minutes."]}}